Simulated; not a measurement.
{"formula": "Sr6N3I2Cl", "space_group": "P-3m1", "property": "relaxed structure and formation energy", "method": {"name": "r²SCAN+rVV10", "program": "dft"}, "notes": ["A learned potential took the relaxation's first steps, and DFT finished it. No distortion of lower symmetry was looked for, except any that an order of spins or orbitals brings, so the crystal may be unstable against one.", "The values with spin–orbit coupling rest on a further run, with no atom moved. All the others leave it out.", "The hull is built from a list of measured and predicted phases of these elements, in the same method. Most of those were relaxed by a learned potential and then loosely by DFT, which in a few left the potential's cell as it was.", "A label such as Sr1 counts that element's sites, in the structure's order.", "Our list of phases has no other structure of this formula, so none was compared.", "The gap in r²SCAN+rVV10 is typically 20 to 30% too narrow, by our tests."], "structure": {"cell": {"a": 3.956, "c": 22.364}, "sites": [["Sr", "2c", 0, 0, 0.287], ["Sr", "2d", "1/3", "2/3", 0.059], ["Sr", "2d", "1/3", "2/3", 0.595], ["N", "1a", 0, 0, 0], ["N", "2d", "1/3", "2/3", 0.3461], ["I", "2d", "1/3", "2/3", 0.8271], ["Cl", "1b", 0, 0, 0.5]], "relaxed_in": "r²SCAN+rVV10", "before_relaxation": {"source": "a calculated one, made by putting other elements into a structure from the Materials Project or the Crystallography Open Database and relaxing it with the learned potential PET-OMat", "space_group": "P-3m1", "cell": {"a": 3.995, "c": 22.726}, "sites": [["Sr", "2c", 0, 0, 0.2871], ["Sr", "2d", "1/3", "2/3", 0.0586], ["Sr", "2d", "1/3", "2/3", 0.5958], ["N", "1a", 0, 0, 0], ["N", "2d", "1/3", "2/3", 0.3455], ["I", "2d", "1/3", "2/3", 0.8273], ["Cl", "1b", 0, 0, 0.5]]}}, "values": {"formation_energy_eV_per_atom": -1.48, "energy_above_hull_meV_per_atom": 4, "cohesive_energy_eV_per_atom": 4.0, "band_gap_eV": 2.18, "gap_is_direct": true, "least_direct_gap_eV": 2.18, "density_g_per_cm3": 4.69, "volume_Å3_per_atom": 25.26, "magnetic_order": "none", "formation_energy_with_spin_orbit_eV_per_atom": -1.475, "band_gap_with_spin_orbit_eV": 2.17, "least_direct_gap_with_spin_orbit_eV": 2.17, "dimensions_of_bonding": 3, "is_polar": false, "nearest_neighbours_Å": {"Sr–N": 2.64, "Sr–Cl": 3.12, "Sr–I": 3.42}, "neighbours": {"Sr1 and Sr2": "3 N at 2.64 Å and 3 I at 3.42 Å [SrN₃I₃ octahedron, angles 71 to 97°]", "Sr3": "3 N at 2.64 Å and 3 Cl at 3.12 Å [SrN₃Cl₃ octahedron, angles 79 to 97°]", "N1 and N2": "6 Sr at 2.64 Å", "I": "6 Sr at 3.42 Å", "Cl": "6 Sr at 3.12 Å"}, "shortest_distances_of_other_pairs_Å": {"Sr–Sr": 3.49}, "lowest_mixture_of_other_formulas": [{"formula": "Sr2NI", "space_group": "R-3m", "share_of_atoms": 0.667, "formation_energy_eV_per_atom": -1.35, "structure_is_from": "the Materials Project"}, {"formula": "Sr2NCl", "space_group": "R-3m", "share_of_atoms": 0.333, "formation_energy_eV_per_atom": -1.751, "structure_is_from": "the Materials Project"}], "energy_above_that_mixture_meV_per_atom": 4}, "notes_on_the_results": {"notes": ["Through their 3 N and 3 I, Sr1 and Sr2 each share edges with 12 Sr, and corners with 6 Sr (Sr–N/I–Sr 180°). Through its 3 N and 3 Cl, Sr3 shares edges with 12 Sr, and corners with 6 Sr (Sr–N/Cl–Sr 180°).", "The formation energy is relative to fcc Sr (ferromagnetic in r²SCAN+rVV10, unlike the real metal; the moments lower that metal by about 8 meV per Sr atom), N₂ molecules, solid I₂ and Cl₂ molecules.", "No moments survive from a start with parallel spins.", "The band gap is direct, at M."], "on_the_method": {"known_error": "On compounds with a large volume per atom in our tests, it missed measured formation enthalpies by 0.06 eV per atom and volumes by 1.7% on average. Its competing phases and elements may have used any of our builds. Put on one zero, their energies agreed within 0.13 meV per atom in nine of ten, but about one magnetic run in fifty ended in another state."}}, "run_times": {"relaxation_and_ground_state": ["The learned potential PET-MAD, first guess at the structure, which DFT may not use (12 atoms): 10 s on 4 vCPUs (AMD EPYC).", "r²SCAN+rVV10 single point, 3 runs (12 atoms): from 6 s (25 k-points) to 12 s (200 k-points) on 4 vCPUs, summing to 30 s.", "r²SCAN+rVV10 relaxation (12 atoms, 36 k-points, 5 steps): 16 s on 4 vCPUs (Intel Xeon).", "r²SCAN+rVV10 single point with band energies, 2 runs (12 atoms, 36 k-points): 6 s (bands at 50 k-points) and 6 s (bands at 38 k-points) on 16 vCPUs.", "r²SCAN+rVV10 single point with band energies (12 atoms, 36 k-points, bands at 12 k-points): 9 s on 4 vCPUs (Intel Xeon).", "r²SCAN+rVV10+SOC single point with band energies (12 atoms, 25 k-points, bands at 8 k-points): 7 s on 16 vCPUs (AMD EPYC).", "Together these used 9.4 vCPU-minutes."]}}